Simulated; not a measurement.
{"formula": "MgAl2O4", "space_group": "Fd-3m", "property": "the optical frequencies, with the atoms that move in each", "method": {"name": "lattice dynamics at Γ, starting from the crystal as relaxed in LAK", "program": "VASP 6.6.1", "run_in": "LAK", "as_run": ["VASP calculated the vibrations at Γ from displacements in LAK, for the relaxed crystal."], "in_general": "The harmonic frequencies at the zone centre of the primitive cell are calculated in the ground state's own method and magnetic order, for a metal or an insulator. They leave out the longitudinal shift, anharmonicity and the rest of the zone, so they can't show that a crystal is stable. Against 15 or more crystals' measurements, r²SCAN's and HSE06's highest frequency was typically 2 or 3% off, more if soft. Our DFT code gives the force constants, or VASP the forces on displaced atoms, from which our own scripts take them. The scripts impose the crystal's symmetry and the acoustic sum rule, and find the modes."}, "notes": ["VASP calculated the vibrations at Γ from displacements in LAK, for the relaxed crystal."], "values": {"lowest_optical_vibration_at_Γ_in_cm⁻¹": 268, "highest_vibration_at_Γ_without_the_longitudinal_shift_in_cm⁻¹": 778}, "structure": {"origin_choice": 2, "cell": {"a": 8.101}, "sites": [["Mg", "8a", 0.125, 0.125, 0.125], ["Al", "16d", 0.5, 0.5, 0.5], ["O", "32e", 0.2635, 0.2635, 0.2635]], "relaxed_in": "LAK", "starting_structure": "a measured one from the Crystallography Open Database"}, "notes_on_the_results": {"notes": ["Optical vibrations at Γ in cm⁻¹, each with the element that has the largest share of its kinetic energy: 268 (×3, 81% Al), 316 (×3, 51% Mg), 319 (×3, 70% Mg), 350 (×3, 100% O), 399 (×2, 100% Al), 416 (×2, 100% O), 463 (×3, 81% O), 481 (×3, 51% Al), 567 (×3, 75% O), 588 (×3, 49% Al), 613 (×2, 100% O), 662 (99% Al), 678 (×3, 94% O), 680 (×3, 63% O), 765 (99% O), 778 (100% O). In a polar crystal these are the transverse frequencies.", "Each element's frequency in cm⁻¹, if one of its atoms moved in every primitive cell, all in step, with the other atoms held, as a root mean square over sites and directions: Mg 410, Al 454 and O 535. The root mean square of all the frequencies at Γ, with the three acoustic ones as zero, is 496 cm⁻¹."]}, "run_times": {"this_calculation": ["VASP, LAK forces in one displaced cell for Γ phonons, 4 runs (14 atoms, 4×4×4 k-mesh): 59 to 69 s each on 16 vCPUs, summing to 4.4 min."]}}